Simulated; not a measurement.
{"step": "Ru(hfac)2(CO)2* → Ru(CF3C(O)CC(CF3)O)(hfac)(CO)2* + H*", "covered_by": "O*, 8 in the cell, or 5.0 a nm²", "abbreviations": {"hfac": "hexafluoroacetylacetonate, C5HO2F6"}, "face": "Ru(0001)", "about": "Part of a network of reactions for the thermal atomic layer deposition of Ru on itself. The slab was cut from the crystal at rev-vdW-DF2's lattice (a = 2.711, c = 4.276 Å), and is 6.4 Å thick, with its lowest 50% of atoms held. In rev-vdW-DF2's tests of this slab with Cl, CO and an adatom, a finer k-mesh than the energies' moved an energy of adsorption by up to 0.01 eV (0.5%), a wider cell (where the site was the same) by 0.01 eV (0.6%), and more held layers by 0.07 eV (3.3%), where the percentages are of those energies' mean size.", "method": "Plane-wave PAW DFT in our DFT code. rev-vdW-DF2 made the structures and vibrations, from starts that learned potentials proposed, and r²SCAN+rVV10, optB88-vdW and RPBE are single points on those structures. optB88-vdW is close kin to rev-vdW-DF2, so their agreement shows little. RPBE has no dispersion, so it binds large fragments too weakly, to the slab and to each other. A star marks what is adsorbed. Energies are electronic, with no zero-point energy unless they say so. PET-MAD ran with D3 dispersion. The slab is Ru100, with its lowest 50 atoms held, in a cell of 1.59 nm² by 27.5 Å, with a dipole correction. Its k-mesh is 2×2 shifted for structures and 3×3 shifted for energies, which are extrapolated from a Gaussian smearing of 0.2 eV. Each energy had a search for lower electronic states. rev-vdW-DF2's also tested for a magnet, and the other methods have spin only where it found one. In a bond or a structure the slab's atoms are marked (s) and the layer's (l), and z is from the slab's highest atom under the layer alone. Atoms count as bonded within 1.22 times the sum of their covalent radii plus 0.1 Å, and hollows of different stacking aren't told apart. Wavenumbers are with the slab held still, so by the reduced mass the stretch of a bond to one of its atoms is too low, by up to about half where that atom is much the lighter. The layer is held still too, so the stretch of a heavy atom's bond to one of its light atoms can be several times too low. The layer's copies are spectators, and whatever the equation names is added to them. Every structure has that same count, which stay whole on the slab but are arranged anew, and its energy is taken against the layer alone, as its own search arranged it, which needn't be the lowest way. What is added can squeeze the spectators into the rest of a small cell, which can cost more than on a wide face at this coverage. Only a metal atom that is added, bare or in a complex, may bond to spectators, and not if one of its ligands is their like. Any other bond to one counts as another species, and so as another step. Whether such a layer would form, or last at a process's temperature, isn't tested here. Each reactant and product is at its lowest found, in a cell of its own with the whole layer. But Ru(hfac)2(CO)2* was sought by landing the free molecule, so a lower form may lie behind a barrier. A path may pass through such a form, and the values still count from the given one.", "the_layer_alone_in_rev-vdW-DF2": {"copies_by_their_bonds": {"O to 3 Ru": 8}}, "search": "The learned potential PET-MAD began 18 scans and 40 guesses with the bonds half made, tried tops in 64 further arrangements of the spectators, and refined the lowest. A further search put DFT's top on the clean face among the spectators. DFT tried only the lowest few paths, and a lower one may exist. Moves between sites, of the spectators too, are taken to be faster than the step.", "known_errors": ["Against 15 barriers of small molecules on Ru, Rh, Ir and NiAl, derived from measurements (three are those of functionals that match molecular beams, one of them RPBE), the mean absolute error was 0.41 eV (46% of the mean size) in rev-vdW-DF2, 0.50 (55%) in r²SCAN+rVV10, 0.35 (39%) in optB88-vdW and 0.16 (18%) in RPBE. On average rev-vdW-DF2 put the 7 from the gas 0.56 eV (77%) too low, the 5 splittings on the surface 0.29 eV (31%) too low and the 3 recombinations 0.28 eV (22%) too high. In rev-vdW-DF2, 29 differences between them of over 0.2 eV (0.87 on average) were 58% off, and 86% had the right sign. So rev-vdW-DF2 missed our pass mark (0.2 eV and 25%, with differences under 50% off and 85% right in sign). RPBE met it. Trends between faces are barely tested. No measured case had a halogen, a precursor or a large ligand, or was on Mo or a silicide.", "In all 26 whole reactions that were checked against tabulated enthalpies (of metal halides, carbonyls and RuO₄), all four methods put the way from the gaseous precursor to the film too far uphill, by a mean 1.6 to 1.9 eV a molecule (47% to 57% of the mean size). Their spread doesn't show this error, and how it's shared among the steps is unknown.", "That check is of clean faces. Among spectators only two values were checked, water's binding among O on Ru and CO's barrier to burning among O on Rh (with 0.44 of a layer, against the measured 0.5), and the mean absolute error was 0.18 eV (20% of the mean size) in rev-vdW-DF2, 0.33 (37%) in r²SCAN+rVV10, 0.18 (21%) in optB88-vdW and 0.27 (30%) in RPBE. These are too few for a pass.", "A lower arrangement may exist. A fragment that is no step's reactant has seldom had such a start.", "Of 161 random states and tops on covered faces, a search twice as long from another seed found one lower by over 0.1 eV for 29 (18%), by 1.12 eV at most, and only a higher one for 25. It found one for 1 of the 2 that had none.", "In 14 random cases with no spin in the narrower cells, VASP's r²SCAN+rVV10 gave the saddles' heights over their two ends within 0.008 eV of this program's on average (1.0% of their mean size), and 0.04 eV at worst."], "outcome": "The top is a saddle that was converged on DFT's forces, with a negative curvature along its mode. DFT relaxations from its two sides gave the structures before and after it. Those could stop at 0.05 eV/Å, so either may be a shelf and no true minimum.", "top_above_the_reactants_eV": {"covered": {"rev-vdW-DF2": 1.37, "r²SCAN+rVV10": 1.27, "optB88-vdW": 1.41, "RPBE": 2.39, "range": "1.12 eV, 70% of their mean size (0.14 eV without RPBE)"}, "clean": {"rev-vdW-DF2": 1.19, "r²SCAN+rVV10": 1.27, "optB88-vdW": 1.27, "RPBE": 1.25}}, "top_above_the_free_molecule_eV": {"covered": {"rev-vdW-DF2": -0.89, "r²SCAN+rVV10": -1.89, "optB88-vdW": -0.93, "RPBE": 4.01, "range": "5.90 eV, 306% of their mean size (1.00 eV without RPBE)", "signs": "differ, but only by RPBE's"}, "clean": {"rev-vdW-DF2": -2.16, "r²SCAN+rVV10": -3.19, "optB88-vdW": -2.21, "RPBE": 2.28}}, "rise_of_the_top_from_the_clean_face_eV": {"rev-vdW-DF2": 1.27, "r²SCAN+rVV10": 1.29, "optB88-vdW": 1.28, "RPBE": 1.73, "range": "0.46 eV, 33% of their mean size (0.02 eV without RPBE)", "signs": "agree"}, "rates": {"about": "By transition-state theory, at kT/h over the highest in free energy of the top and the two sides, with no tunnelling, diffusion or count of equivalent paths. Where two fragments meet, a constant is per site, and is to be multiplied by both coverages. The adsorbate's atoms vibrate harmonically on a rigid slab, with imaginary modes and those under 50 cm⁻¹ raised to that, which understates the entropy of what is loosely bound. They leave out the layer's own vibrations and the entropy of its arrangements. The products apart have no energy here, so no rise to them is counted.", "°C": [200, 300, 400], "forward": {"rev-vdW-DF2_zero_point_change_to_the_top_eV": -0.19, "rev-vdW-DF2_prefactor_over_the_top_at_300_°C_per_s": "1.0e+12", "log10_rate_constant_per_s": {"rev-vdW-DF2": [-0.6, 1.6, 3.2], "r²SCAN+rVV10": [0.5, 2.5, 4.0], "optB88-vdW": [-1.1, 1.3, 2.9], "RPBE": [-11.5, -7.4, -4.4], "range": [12.0, 9.9, 8.4], "range_without_RPBE": [1.6, 1.2, 1.1]}}, "from_the_gas": {"about": "Of an ideal gas that is trapped at every collision, and then either leaves or takes this step, on 15 sites a nm². It assumes a free way to where the path begins, which may be a ready hole in the layer, so the real chance may be orders of magnitude lower.", "collisions_per_site_and_s_at_10_Pa": [3400.0, 3100.0, 2800.0], "log10_chance_per_collision_if_the_way_in_is_free": {"rev-vdW-DF2": [0.0, -0.1, -0.8], "r²SCAN+rVV10": [0.0, 0.0, 0.0], "optB88-vdW": [0.0, 0.0, -0.5], "RPBE": [-49.7, -42.5, -37.4], "range": [49.7, 42.5, 37.4], "range_without_RPBE": [0.0, 0.1, 0.8]}}}, "in_rev-vdW-DF2": {"apart": {"Ru(hfac)2(CO)2*": "Ru to 1 Ru; C to 2 Ru; O to 1 Ru (×3); C to 1 Ru (×3); F to 1 Ru"}, "along_the_path": {"before": {"eV_against_the_top_on_the_structures_mesh": -1.1, "parting_C22–H23_Å": 1.11, "bonded": "O to 1 Ru (×3); C to 1 Ru (×5)"}, "top": {"eV_against_the_top_on_the_structures_mesh": 0.0, "parting_C22–H23_Å": 1.72, "bonded": "O to 1 Ru (×3); C to 1 Ru (×4); C to 2 Ru; H to 1 Ru"}, "after": {"eV_against_the_top_on_the_structures_mesh": -0.5, "parting_C22–H23_Å": 2.47, "bonded": "O to 1 Ru (×3); C to 1 Ru (×4); C to 2 Ru; H to 3 Ru"}}, "at_the_top": {"bonds_to_the_slab_Å": {"O6–Ru(s)": [2.21], "C7–Ru(s)": [2.21], "C8–Ru(s)": [2.29], "C10–Ru(s)": [2.18], "O11–Ru(s)": [2.14], "C22–Ru(s)": [2.14, 2.33], "H23–Ru(s)": [1.64], "C24–Ru(s)": [2.15], "O25–Ru(s)": [2.05]}, "own_bonds_Å": {"Ru1–C2": 1.86, "C2–O3": 1.15, "Ru1–C4": 1.87, "C4–O5": 1.15, "Ru1–O6": 2.11, "O6–C7": 1.38, "C7–C8": 1.44, "C8–C10": 1.47, "Ru1–O11": 2.15, "C10–O11": 1.41, "C10–C12": 1.53, "C12–F13": 1.36, "C12–F14": 1.35, "C12–F15": 1.35, "C7–C16": 1.52, "C16–F17": 1.34, "C16–F18": 1.39, "C16–F19": 1.35, "Ru1–O20": 2.09, "O20–C21": 1.27, "C21–C22": 1.45, "C22–C24": 1.52, "Ru1–O25": 2.19, "C24–O25": 1.42, "C24–C26": 1.54, "C26–F27": 1.36, "C26–F28": 1.35, "C26–F29": 1.35, "C21–C30": 1.55, "C30–F31": 1.34, "C30–F32": 1.35, "C30–F33": 1.36}, "bader_charge_e": -1.66, "bader_charges_e": {"Ru1": 1.28, "C2": 0.99, "O3": -1.07, "C4": 1.02, "O5": -1.07, "O6": -1.0, "C7": 0.45, "C8": -0.11, "C10": 0.39, "O11": -1.02, "C12": 1.74, "F13": -0.62, "F14": -0.64, "F15": -0.63, "C16": 1.72, "F17": -0.63, "F18": -0.62, "F19": -0.61, "O20": -1.03, "C21": 0.83, "C22": -0.27, "C24": 0.37, "O25": -1.01, "C26": 1.73, "F27": -0.62, "F28": -0.63, "F29": -0.63, "C30": 1.79, "F31": -0.61, "F32": -0.64, "F33": -0.6}, "work_function_eV": {"the_layer_alone": 5.69, "with_it": 5.85}, "wavenumbers_cm-1": "869i 17 49 55 57 66 67 71 73 77 82 92 96 99 106 112 114 121 127 140 159 164 178 185 195 215 230 234 243 253 257 281 296 306 340 345 366 387 415 425 434 444 456 459 462 488 490 496 503 509 515 523 528 541 554 559 564 572 589 612 620 625 649 670 684 689 698 736 747 768 774 790 846 886 940 948 950 986 1016 1044 1053 1073 1089 1095 1101 1116 1140 1146 1166 1170 1207 1231 1252 1391 1421 1849 1997 2057 3065", "to_the_nearest_spectators_Å": ["H23–O(l) 2.38", "O6–O(l) 2.65", "F15–O(l) 2.81"], "structure_Å": "Ru1 0.00 0.00 3.11; C2 -1.01 0.47 4.60; O3 -1.44 0.77 5.62; C4 1.43 0.70 4.10; O5 2.27 1.20 4.69; O6 -0.42 1.81 2.10; C7 -1.72 2.27 2.10; C8 -2.90 1.45 2.09; H9 -3.80 1.89 2.51; C10 -2.91 -0.02 1.95; O11 -1.63 -0.62 1.85; C12 -3.79 -0.74 2.98; F13 -3.26 -0.71 4.23; F14 -3.96 -2.05 2.69; F15 -5.01 -0.16 3.06; C16 -1.79 3.56 2.91; F17 -3.03 4.08 3.00; F18 -0.98 4.55 2.36; F19 -1.33 3.38 4.16; O20 0.01 -2.03 3.61; C21 0.31 -3.03 2.90; C22 1.19 -2.99 1.74; H23 2.44 -4.16 1.55; C24 2.24 -1.89 1.84; O25 1.68 -0.59 1.84; C26 3.24 -2.01 3.00; F27 2.66 -1.83 4.22; F28 3.81 -3.24 3.04; F29 4.23 -1.09 2.90; C30 -0.20 -4.33 3.56; F31 -1.36 -4.14 4.20; F32 -0.37 -5.36 2.69; F33 0.74 -4.72 4.45; Ru(s) 0.24 2.20 0.03; Ru(s) -2.44 2.31 0.02; Ru(s) -3.71 -0.07 -0.08; Ru(s) -1.08 -0.13 -0.16; Ru(s) 1.67 -4.65 0.18; Ru(s) 0.33 -2.45 -0.15; Ru(s) 3.00 -2.34 -0.12; Ru(s) 1.67 -0.12 -0.16; O(l) 1.71 -6.40 1.18; O(l) 1.71 3.01 1.10; O(l) -6.43 -1.70 1.18"}}, "notes": ["In RPBE the reactant lies above the free molecule at this structure, so barriers and rates from that state mean little there."], "doubts": ["The barrier to getting through the layer from the gas has no estimate here, and may be what limits this step."], "run_times": ["a search for a fragment's layers with the learned potential PET-MAD (137 atoms): 3,325 s on 16 vCPUs (AMD EPYC).", "anneals by molecular dynamics, and relaxations with a learned potential, and not DFT (108 atoms): 91 s on one shared H100.", "relaxations with a learned potential, and not DFT (108 atoms): 1 s on one shared H100.", "rev-vdW-DF2 relaxation of a slab in our DFT code, 4 runs (108 atoms): 76 to 169 s each on 16 vCPUs (AMD EPYC).", "rev-vdW-DF2 single point on a slab in our DFT code, with a search for lower electronic states, 3 runs (108 atoms): 48 to 780 s each on 16 vCPUs (AMD EPYC).", "a search for a fragment's poses with the learned potential PET-MAD (133 atoms): 2,227 s on 16 vCPUs (AMD EPYC).", "a search for a step's saddles with the learned potential PET-MAD, 3 runs (133 to 141 atoms): 637 to 1,512 s each on 16 vCPUs (AMD EPYC, Intel Xeon).", "a search for a fragment's poses among spectators with the learned potential PET-MAD (141 atoms): 2,974 s on 16 vCPUs (Intel Xeon).", "rev-vdW-DF2 search for a saddle and its ends in our DFT code, with the learned potential PET-MAD choosing the steps, 3 runs (141 atoms): 1,310 to 1,986 s each on 16 vCPUs (AMD EPYC, Intel Xeon).", "r²SCAN+rVV10 single point on a slab in our DFT code, with a search for lower electronic states, 2 runs (108 to 141 atoms): 284 to 599 s each on 16 vCPUs (AMD EPYC).", "optB88-vdW single point on a slab in our DFT code, with a search for lower electronic states, 2 runs (108 to 141 atoms): 93 to 539 s each on 16 vCPUs (AMD EPYC, Intel Xeon).", "RPBE single point on a slab in our DFT code, with a search for lower electronic states, 2 runs (108 to 141 atoms): 75 to 208 s each on 16 vCPUs (AMD EPYC, Intel Xeon).", "a run of our DFT code that needed more memory (141 atoms): 613 s on 16 vCPUs (Intel Xeon).", "rev-vdW-DF2 single point on a slab in our DFT code, with a search for lower electronic states (141 atoms): 534 s on 32 vCPUs (AMD EPYC).", "rev-vdW-DF2 force constants of an adsorbate by finite differences in our DFT code, 6 runs (141 atoms): 1,222 to 8,063 s each on 16 vCPUs (AMD EPYC, Intel Xeon)."]}